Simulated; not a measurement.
{"formula": "Cs4U3Si4O17", "space_group": "Cm", "property": "refractive index and optical absorption", "method": {"name": "r²SCAN+U by independent particles, moved to HSE06's gap, without excitons, local fields, phonons or spin–orbit coupling", "program": "dft", "known_error": "We have no test on magnets, and in our tests on 54 other crystals with direct gaps over 1.2 eV, it missed the refractive index measured below the gap by 3% on average."}, "notes": ["Spin–orbit coupling, which is left out, splits a partly filled f shell, and may change the gap and this spectrum markedly.", "The onsets share the error of HSE06's gap. We have no test on such magnets, and in our tests on four magnetic dioxides of actinides HSE06 missed the measured gap by 0.3 eV on average.", "Coordinates of k are in the reciprocal axes of the conventional cell.", "The remaining notes are on the crystal's structure and ground state.", "The ground state's moments on uranium are the spins alone, without the orbital moments that spin–orbit coupling brings. The real moments on uranium, and their order, may be quite different, or they may vanish.", "In our tests on UO₂, CeO₂ and CeF₃, the gap in r²SCAN+U was about 1 to 3 eV too narrow (against the measured gaps in Chen and Kaltsoyannis, J. Phys. Chem. C 126, 11426, 2022; Lukens et al., Chemical Science, 2023; and Itoh et al., Journal of Luminescence, 2009).", "With spin–orbit coupling a gap in r²SCAN+U is usually too narrow, so it needn't be nearer the real one than the gap without.", "r²SCAN+U can choose the wrong magnetic order, or give one to a crystal that really has none.", "With a U, an order of the f orbitals can distort a crystal far more than it really does."], "caution": "Some of these results are doubtful; see the notes after them.", "values": {"refractive_index_at_long_wavelengths": 1.76, "electronic_permittivity": 3.08, "refractive_index_at_589_nm": 1.8, "refractive_index_at_589_nm_by_polarisation": {"along b": 1.72, "perpendicular to the bc plane": 1.76, "along c": 1.91}, "birefringence_at_long_wavelengths": 0.122, "birefringence_at_589_nm": 0.182, "abbe_number": null, "onset_of_direct_absorption_at_1_per_μm_eV": 2.65, "onset_above_band_gap_eV": 0.26, "onset_of_direct_absorption_at_10_per_μm_eV": 5.44, "direct_absorption_at_589_nm_per_μm": 0, "efficiency_of_an_ideal_solar_cell_0.5_μm_thick_by_direct_absorption_percent": 9.5}, "structure": {"cell": {"a": 11.616, "b": 7.567, "c": 11.966, "beta": 107.44}, "sites": [["Cs", "2a", 0, 0, 0], ["Cs", "2a", 0.0304, 0, 0.5941], ["Cs", "2a", 0.3283, 0, 0.4366], ["Cs", "2a", 0.3634, 0, 0.0348], ["U", "2a", 0.6297, 0, 0.8283], ["U", "2a", 0.6808, 0, 0.5176], ["U", "2a", 0.7306, 0, 0.204], ["Si", "4b", 0.019, 0.2068, 0.2846], ["Si", "4b", 0.3406, 0.2058, 0.7505], ["O", "2a", 0.0639, 0, 0.3053], ["O", "2a", 0.2934, 0, 0.7332], ["O", "2a", 0.587, 0, 0.6443], ["O", "2a", 0.6737, 0, 0.003], ["O", "2a", 0.7751, 0, 0.4028], ["O", "4b", 0.0564, 0.2982, 0.4136], ["O", "4b", 0.0893, 0.2963, 0.2003], ["O", "4b", 0.2721, 0.2998, 0.8352], ["O", "4b", 0.3034, 0.2957, 0.6217], ["O", "4b", 0.3742, 0.2915, 0.2213], ["O", "4b", 0.4858, 0.2043, 0.813]], "relaxed_in": "r²SCAN+U (U = 1 eV on uranium)", "starting_structure": "a measured one from the Crystallography Open Database"}, "ground_state": {"method": "r²SCAN+U", "program": "dft", "energy_above_hull_meV_per_atom": 0, "magnetic_order": "ferromagnetic", "kind_of_order_is_decided_in_this_method": false}, "notes_on_the_results": {"notes": ["Every transition is moved up by 1.22 eV, which makes the least direct gap 2.42 eV, as in HSE06. The band gap in HSE06 is 2.40 eV, and without phonons nothing is absorbed between the two.", "The transition across r²SCAN+U's least direct gap, at the zone-boundary point k = (1, 0, 0), is weak: its Kane energy 2|p|²/m is 0.03 eV, as a mean over polarisations. No transition at that point up to 3.0 eV higher has a mean Kane energy of 1 eV.", "Some polarisation reaches 1 per μm at 2.44 eV, but from 4.26 to 5.08 eV none does, and only at 5.21 eV do they all. The first polarisation lies at 6° from c and the last nearly perpendicular to the ab plane, 15° apart. In between, the strongest absorption falls back to 0.08 per μm, at 4.00 eV.", "Up to 9 eV, the mean ε₂, smoothed, has peaks of 0.43 at 2.8 eV, 0.18 at 3.9 eV and 1.5 at 6.1 eV.", "The mean index rises by 0.0634 from 656 to 486 nm, for an Abbe number of 12.6, which doesn't count, since the crystal absorbs at or near those wavelengths.", "Sunlight (AM1.5G) offers 7.5 mA/cm² above the band gap of 2.40 eV, of which a film 500 nm thick on a mirror, with no reflection at its front, absorbs 5.0. With only the radiative loss of a perfect absorber with that gap, a film's efficiency would be 9.5%. That is as uncertain as the absorption near the edge.", "The shift exceeds the gap that it corrects, so the strength of the absorption near the edge is uncertain. Where that absorption is strong, the index is uncertain too, even at long wavelengths. In a magnet one shift for all transitions is crude, and those within an ion's own shell, which colour many such crystals, are missing. With uranium, spin–orbit coupling could lower the edge by anything from almost nothing to about 1.2 eV, depending on which states form it. If p, d or f levels of uranium form a band edge, spin–orbit coupling mixes them, which can brighten a weak or forbidden transition, though not one that parity forbids, and can shrink the spread between polarisations. r²SCAN+U misplaces the f levels of uranium, so the transitions from or to them are unreliable.", "A weaker band lies below the main absorption, and the onset at 1 per μm may be either's.", "The remaining notes are on the crystal's structure and ground state.", "The crystal's relaxation began in space group C2/m with 28 atoms in the primitive cell, and didn't keep that symmetry.", "The magnetic order is undecided, since an order that lay near or below parallel spins in rougher runs has no final run on this structure."]}, "run_times": {"this_property": ["HSE06 single point with band energies (28 atoms, 18 k-points, bands at 4 k-points, spin-polarised): 15 min on 16 vCPUs (AMD EPYC).", "HSE06 single point with band energies (28 atoms, 18 k-points, bands at 4 k-points, spin-polarised): 9.9 min on 32 vCPUs (AMD EPYC).", "PBEsol+U single point, 2 runs (28 atoms, 9 k-points, spin-polarised): 52 s to 2.8 min each on 4 vCPUs (AMD EPYC).", "PBEsol+U search for the lowest filling of the orbitals (28 atoms, 9 k-points, spin-polarised, light settings): 7.5 min on 4 vCPUs (AMD EPYC).", "r²SCAN+U single point with independent-particle optics, 2 runs (28 atoms, 100 k-points, spin-polarised): 3.6 min (1 k-point for the optics, 74 empty bands) and 29 min (136 empty bands) on 16 vCPUs (AMD EPYC).", "Together these used 19 vCPU-hours."]}}